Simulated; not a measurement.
{"step": "CNH* → CN* + H*", "face": "NiSi₂(111)", "about": "Part of a network of reactions for the thermal atomic layer deposition of NiSi2 on itself. The slab was cut from the crystal at rev-vdW-DF2's lattice (a = 5.437 Å), and is 10.9 Å thick, with its lowest 50% of atoms held and Si outermost. In rev-vdW-DF2 it had the lowest surface energy of 18 endings of 9 low-index faces that aren't polar, each in its smallest cell, at chemical potentials midway between those of the film's equilibria with its two neighbouring solids. In rev-vdW-DF2's tests of this slab with Cl, CO and an adatom, a finer k-mesh than the energies' moved an energy of adsorption by up to 0.02 eV (2.5%), a wider cell (where the site was the same) by 0.009 eV (1.1%), and more held layers by 0.01 eV (1.2%), where the percentages are of those energies' mean size.", "method": "Plane-wave PAW DFT in our DFT code. rev-vdW-DF2 made the structures and vibrations, from starts that learned potentials proposed, and r²SCAN+rVV10, optB88-vdW and RPBE are single points on those structures. optB88-vdW is close kin to rev-vdW-DF2, so their agreement shows little, and RPBE has no dispersion, so it binds large fragments too weakly. A star marks what is adsorbed. Each fragment is alone in its cell on a clean face, where a film that grows is crowded and rough. Energies are electronic, with no zero-point energy unless they say so. The slab is Ni36Si72, with its lowest 54 atoms held, in a cell of 1.15 nm² by 27.5 Å, with a dipole correction. Its k-mesh is 2×2 shifted for structures and 3×3 shifted for energies, which are extrapolated from a Gaussian smearing of 0.2 eV. Each energy had a search for lower electronic states. rev-vdW-DF2's also tested for a magnet, and the other methods have spin only where it found one. Wavenumbers are with the slab held still, so by the reduced mass the stretch of a bond to one of its atoms is too low, by up to about half where that atom is much the lighter. Reactants and products are each at their lowest found, and apart, from runs that aren't among those timed here. Atoms count as bonded within 1.22 times the sum of their covalent radii plus 0.1 Å, and hollows of different stacking aren't told apart.", "search": "The learned potential PET-MAD began 18 scans and 40 guesses with the bonds half made, and refined the lowest, which it also tried at 24 other places. Another learned potential climbed from 32 copies of the lowest tops. DFT tried 2 of the lowest paths, and a lower one may exist. Moves between sites and conformers are taken to be faster than the step. One calculator jumped between all these structures, which is the likely cause of any warning on its trajectory's energy.", "known_errors": ["Against 15 barriers of small molecules on Ru, Rh, Ir and NiAl, derived from measurements (three are those of functionals that match molecular beams, one of them RPBE), the mean absolute error was 0.41 eV (46% of the mean size) in rev-vdW-DF2, 0.50 (55%) in r²SCAN+rVV10, 0.35 (39%) in optB88-vdW and 0.16 (18%) in RPBE. On average rev-vdW-DF2 put the 7 from the gas 0.56 eV (77%) too low, the 5 splittings on the surface 0.29 eV (31%) too low and the 3 recombinations 0.28 eV (22%) too high. In rev-vdW-DF2, 29 differences between them of over 0.2 eV (0.87 on average) were 58% off, and 86% had the right sign. So rev-vdW-DF2 missed our pass mark (0.2 eV and 25%, with differences under 50% off and 85% right in sign). RPBE met it. Trends between faces are barely tested. No measured case had a halogen, a precursor or a large ligand, or was on Mo or a silicide.", "A random 162 steps were searched again on PET-MAD alone, about three times as hard and from another seed. In rev-vdW-DF2 its top was over 0.1 eV lower (about 14% of a typical barrier) in 24, and that much higher in 11. Only 10 of the lower ones were converged saddles that lead to the products, and those were at most 0.5 eV lower.", "As a test of the program alone, VASP made r²SCAN+rVV10 single points on the same structures for 1099 steps of smaller fragments without spin. Its barriers differed from our DFT code's by a mean 0.004 eV (0.6% of their mean size), and by at most 0.03."], "outcome": "The top is a saddle that was converged on DFT's forces, with a negative curvature along its mode. DFT relaxations from its two sides gave the structures before and after it. Those could stop at 0.05 eV/Å, so either may be a shelf and no true minimum.", "top_above_the_reactants_eV": {"rev-vdW-DF2": 0.64, "r²SCAN+rVV10": 0.58, "optB88-vdW": 0.61, "RPBE": 0.49, "range": "0.15 eV, 26% of their mean size (0.06 eV without RPBE)"}, "reaction_energy_eV": {"rev-vdW-DF2": -0.31, "r²SCAN+rVV10": -0.52, "optB88-vdW": -0.42, "RPBE": -0.61, "range": "0.30 eV, 65% of their mean size (0.21 eV without RPBE)", "signs": "agree"}, "rates": {"about": "By transition-state theory, at kT/h over the highest in free energy of the top and the two sides, with no tunnelling, diffusion or count of equivalent paths. Where two fragments meet, a constant is per site, and is to be multiplied by both coverages. The adsorbate's atoms vibrate harmonically on a rigid slab, with imaginary modes and those under 50 cm⁻¹ raised to that, which understates the entropy of what is loosely bound.", "°C": [200, 300, 400], "forward": {"rev-vdW-DF2_zero_point_change_to_the_top_eV": -0.17, "rev-vdW-DF2_prefactor_over_the_top_at_300_°C_per_s": "3.2e+13", "log10_rate_constant_per_s": {"rev-vdW-DF2": [8.3, 9.3, 10.0], "r²SCAN+rVV10": [9.0, 9.9, 10.5], "optB88-vdW": [8.7, 9.6, 10.3], "RPBE": [10.0, 10.7, 11.2], "range": [1.7, 1.4, 1.2], "range_without_RPBE": [0.7, 0.6, 0.5]}}, "backward": {"rev-vdW-DF2_zero_point_change_to_the_top_eV": -0.06, "rev-vdW-DF2_prefactor_over_the_top_at_300_°C_per_s": "1.1e+12", "log10_rate_constant_per_s": {"rev-vdW-DF2": [2.5, 4.2, 5.4], "r²SCAN+rVV10": [1.0, 2.9, 4.3], "optB88-vdW": [1.7, 3.5, 4.8], "RPBE": [1.0, 2.9, 4.3], "range": [1.5, 1.3, 1.1], "range_without_RPBE": [1.5, 1.3, 1.1]}}}, "in_rev-vdW-DF2": {"apart": {"CNH*": "C to 1 Ni and 2 Si; N to 1 Si", "CN*": "C to 1 Si", "H*": "H to 1 Si"}, "along_the_path": {"before": {"eV_against_the_top_on_the_structures_mesh": -0.33, "parting_N2–H3_Å": 1.03, "bonded": "C to 1 Ni and 1 Si"}, "top": {"eV_against_the_top_on_the_structures_mesh": 0.0, "parting_N2–H3_Å": 1.2, "bonded": "C to 1 Si"}, "after": {"eV_against_the_top_on_the_structures_mesh": -0.95, "parting_N2–H3_Å": 4.1, "bonded": "C to 1 Si; H to 1 Si"}}, "at_the_top": {"bonds_to_the_slab_Å": {"C1–Si(s)": [1.88]}, "own_bonds_Å": {"C1–N2": 1.2, "N2–H3": 1.2}, "bader_charge_e": -0.66, "bader_charges_e": {"C1": 0.27, "N2": -1.17, "H3": 0.24}, "work_function_eV": {"clean": 4.74, "with_it": 4.98}, "largest_move_of_a_slab_atom_Å": 0.13, "wavenumbers_cm-1": "529i 89 204 318 385 442 777 1235 1890", "structure_Å": "C1 0.00 0.00 1.72; N2 1.01 -0.18 2.33; H3 2.08 0.00 1.81; Si(s) -0.80 0.18 0.02"}}, "run_times": ["a search for a fragment's poses with the learned potential PET-MAD (111 atoms): 193 s on 16 vCPUs (AMD EPYC).", "a search for a step's saddles with the learned potential PET-MAD (111 atoms): 2,506 s on 16 vCPUs (Intel Xeon).", "rev-vdW-DF2 search for a saddle and its ends in our DFT code, with the learned potential PET-MAD choosing the steps, 2 runs (111 atoms): 490 to 764 s each on 16 vCPUs (AMD EPYC, Intel Xeon).", "rev-vdW-DF2 relaxation of a slab in our DFT code (108 atoms): 33 s on 16 vCPUs (AMD EPYC).", "rev-vdW-DF2 single point on a slab in our DFT code, with a search for lower electronic states, 3 runs (108 to 111 atoms): 26 to 305 s each on 16 vCPUs (AMD EPYC).", "r²SCAN+rVV10 single point on a slab in our DFT code, with a search for lower electronic states, 2 runs (108 to 111 atoms): 128 to 189 s each on 16 vCPUs (AMD EPYC).", "optB88-vdW single point on a slab in our DFT code, with a search for lower electronic states, 2 runs (108 to 111 atoms): 47 to 90 s each on 16 vCPUs (AMD EPYC, Intel Xeon).", "RPBE single point on a slab in our DFT code, with a search for lower electronic states, 2 runs (108 to 111 atoms): 45 to 142 s each on 16 vCPUs (AMD EPYC, Intel Xeon).", "searches for saddles and their ends with a learned potential, and not DFT (111 atoms): 22 s on one shared H100.", "rev-vdW-DF2 force constants of an adsorbate by finite differences in our DFT code (111 atoms): 265 s on 16 vCPUs (AMD EPYC)."]}